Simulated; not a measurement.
{"material": "amorphous Sb₂₉Ge₉Te₆₂", "nominal_atomic_percent": {"Ge": 9.0, "Sb": 29.0, "Te": 62.0}, "how_its_cells_were_made": "A learned potential (a NEP) cooled 6 melts of about 100 atoms (starting temperature 1200 K) at 2.1 to 6.3 K/ps, under 0.3 GPa, and another, PET-MAD, annealed them. VASP, in r²SCAN+rVV10 without spin, then relaxed each glass's atoms and volume at 0 K. The melts were cooled under a load, which was chosen to bring six trial glasses near their measured densities. So fast a quench leaves more disorder than a real glass has, and the composition may really crystallise or unmix.", "cell": "Number 3 of 6. One cell's values scatter about the glass's.", "atoms_in_the_cell": {"Ge": 9, "Sb": 28, "Te": 60}, "structure": {"method": "A learned potential's quench, last relaxed in r²SCAN+rVV10 by our DFT code.", "cubic_cell_side_angstrom": 15.103, "positions_angstrom": {"Ge": [[7.92, 3.65, 3.21], [6.3, 7.54, 7.29], [12.89, 11.49, 6.62], [8.07, 6.44, 8.55], [5.06, 5.6, 3.71], [13.11, 10.31, 2.3], [1.65, 2.73, 4.58], [14.91, 11.93, 13.97], [1.54, 14.25, 11.04]], "Sb": [[5.46, 14.33, 13.51], [7.48, 11.03, 10.2], [2.86, 13.84, 1.89], [4.88, 6.76, 12.86], [0.3, 10.88, 5.79], [8.4, 7.53, 12.46], [5.37, 9.13, 0.77], [6.49, 12.0, 6.1], [12.46, 3.27, 1.1], [9.98, 4.6, 0.19], [9.52, 1.51, 13.03], [13.46, 6.23, 11.66], [6.98, 3.06, 7.01], [14.89, 4.89, 7.52], [6.45, 13.06, 2.02], [14.57, 8.85, 8.56], [0.43, 3.08, 13.58], [0.17, 0.45, 7.84], [10.16, 12.11, 3.78], [9.43, 7.5, 1.12], [2.65, 6.88, 10.19], [2.01, 6.82, 1.38], [7.53, 15.05, 9.69], [4.18, 4.42, 9.71], [12.11, 7.37, 5.39], [11.94, 10.92, 10.99], [9.17, 11.2, 14.55], [13.87, 14.34, 3.02]], "Te": [[5.26, 1.13, 8.29], [4.68, 5.69, 6.43], [0.49, 4.74, 10.37], [13.1, 12.57, 9.0], [14.78, 8.32, 4.76], [6.87, 1.63, 12.15], [1.13, 0.07, 4.56], [6.25, 6.39, 0.21], [10.49, 2.89, 9.17], [3.88, 8.09, 3.23], [10.34, 3.16, 4.09], [6.82, 9.93, 13.19], [11.57, 12.49, 1.33], [11.95, 7.51, 2.32], [8.01, 10.17, 2.07], [9.51, 12.36, 11.68], [3.41, 4.41, 1.02], [5.17, 0.51, 1.39], [14.75, 8.75, 11.39], [13.03, 1.82, 13.88], [6.08, 2.24, 4.44], [14.45, 9.65, 0.03], [2.87, 8.3, 14.18], [7.74, 2.91, 0.69], [1.95, 2.67, 7.34], [4.27, 10.95, 7.67], [14.61, 0.72, 10.64], [8.27, 13.82, 14.92], [5.09, 8.83, 9.26], [10.98, 1.18, 2.27], [9.44, 8.23, 9.93], [10.06, 4.29, 12.52], [14.55, 5.68, 14.24], [10.76, 0.51, 10.69], [12.73, 12.85, 12.88], [4.05, 12.07, 15.04], [0.27, 11.91, 3.12], [3.04, 0.65, 12.52], [7.72, 6.24, 3.72], [14.2, 3.69, 4.5], [6.95, 4.84, 10.29], [5.5, 13.05, 10.79], [0.23, 14.14, 0.18], [10.83, 8.25, 13.68], [1.8, 7.52, 7.6], [7.32, 9.07, 5.54], [12.67, 6.77, 8.35], [8.6, 12.57, 8.03], [10.92, 9.75, 6.35], [4.59, 14.28, 5.93], [12.03, 13.71, 5.41], [4.16, 12.17, 3.95], [12.93, 2.88, 6.88], [1.46, 11.77, 11.95], [9.2, 1.22, 7.33], [8.31, 14.21, 4.05], [2.3, 13.79, 8.6], [3.79, 4.19, 12.53], [9.76, 5.23, 7.04], [1.23, 2.71, 1.19]]}}, "density": {"method": "The volume that VASP's r²SCAN+rVV10 gave after the learned potential's quench.", "known_error": "It was about 4% under the measured density in 32 chalcogenide glasses and films.", "g_per_cm3": 5.65}, "thermal_conductivity": {"method": "Calculated by the harmonic theory of Allen and Feldman, in r²SCAN+rVV10 without spin, by our plane-wave PAW DFT code. That relaxed the cell's atoms again at its volume, to 0.003 eV/Å, and found its force constants by perturbation theory, at 300 eV and Γ. They were interpolated to 4×4×4 wavevectors, with the long-ranged forces of the Born charges. A mode's diffusivity sums its couplings to the others by the heat flux, and we gave that sum's delta function a Gaussian's standard deviation of 0.27 meV, which is four spacings of the lower half of the modes. The modes have Bose–Einstein statistics, and the structure is frozen at every temperature. Anharmonicity, the long free paths of sound waves, any electrons' heat and a film's interfaces are left out.", "known_error": "It usually reads low, and it failed its check on changes. For about 35 chalcogenide glasses and films at room temperature, it gave a median of about 0.75 of the measured value, and 0.6 to 1.15 for eight in ten. Most bulk selenides read about 0.7, as did Ge₂Sb₂Te₅, the best-measured film, while one laboratory's films and two Te-rich glasses mostly read high. It followed the changes among bulk Ge–Ga–Se glasses, but among like tellurides it did worse than assuming none. Other temperatures are unchecked, and many such glasses soften or crystallise below 600 K.", "at_300_k_w_per_m_k": 0.148, "along_x_y_and_z_at_300_k_w_per_m_k": [0.133, 0.133, 0.178], "by_temperature_w_per_m_k": {"100 K": 0.138, "150 K": 0.144, "200 K": 0.146, "250 K": 0.147, "300 K": 0.148, "400 K": 0.149, "500 K": 0.149, "600 K": 0.149}}, "dielectric_response": {"method": "Perturbation theory in r²SCAN+rVV10 by our DFT code, on one shifted k-point, with the ions' part from the harmonic modes at Γ. One soft mode can dominate that part in a cell.", "known_error": "These weren't checked against measurements, and defect levels in a quenched cell's gap can inflate them. In 99 chalcogenide cells the electronic constant was a median 6% above that of a method in VASP, and the static one 9%. In this cell, the program warned that the k-points may be too few for this response.", "electronic_dielectric_constant": 17.5, "static_dielectric_constant": 40.6, "mean_born_charges_e": {"Ge": 1.99, "Sb": 3.3, "Te": -1.84}}, "notes_on_the_results": {"remarks": ["6 of the 6 melts showed Bragg peaks at first, and ended amorphous only when cooled again, faster."]}, "run_times": ["r²SCAN+rVV10 relaxation, perturbation theory with a field and Allen–Feldman sums in our DFT code (97 atoms): 2,953 s on 16 vCPUs (AMD EPYC)."]}